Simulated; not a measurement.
{"formula": "DyCo0.25Ru0.75Si", "space_group": "Pnma", "property": "random alloy", "of": {"alloy": "DyCo1-xRuxSi", "x": 0.75}, "method": {"name": "r²SCAN on a special quasirandom cell of 60 atoms, at 0 K and without the entropy of mixing", "program": "Our DFT code, and icet 4.0 for the arrangement", "known_error": "We have no test on such alloys, and in our tests on eight alloys of two metals, the mixing energy missed the measured or fitted one by 17 meV per atom on average, and by 48 in Cu–Au."}, "notes": ["The cell's spins were started in the antiferromagnetic order that was found for DyCoSi. No other start was tried, so a lower state may exist, and a real alloy's spins may be disordered. The mixing energy is taken from each end member's own lowest state, which for DyRuSi has no moments.", "All these orders and moments are of the electrons outside the 4f shells of Dy, which are held in the core. Real 4f moments add to or oppose them, and can outweigh them.", "In our tests on metals, r²SCAN made strong magnets' moments 14% too large on average, and gave moments to many that have no magnetic order, which can also shift a mixing energy.", "The distances are means over each shared site's 4 nearest atoms.", "Dy is calculated as trivalent, with its 4f electrons held in the core, so their moment and levels are left out. Its PAW file is pslibrary's, regenerated with an added f projector that was set by agreement with VASP."], "structure": {"cell": {"a": 6.956, "b": 4.302, "c": 6.973}, "sites": [["Dy", "4c", 0.0167, 0.25, 0.1868], [{"Co": 0.25, "Ru": 0.75}, "4c", 0.3498, 0.25, 0.9327], ["Si", "4c", 0.1942, 0.25, 0.6067]], "relaxed_in": "r²SCAN", "starting_structure": "one between the relaxed DyCoSi and DyRuSi, both begun in the structure of DyCoSi, which is a measured one from the Crystallography Open Database"}, "values": {"mixing_energy_meV_per_atom": 2.3, "interaction_parameter_eV_per_shared_site": 0.037, "formation_energy_eV_per_atom": -0.84, "net_spin_moment_without_4f_moments_μB_per_atom": 0.0, "mean_sizes_of_spin_moments_in_atomic_spheres_without_4f_moments_μB": {"Co": 0.65}, "density_g_per_cm3": 8.95, "volume_Å3_per_atom": 17.39, "volume_above_vegards_law_percent": -0.1, "mean_nearest_neighbour_distances_Å": {"Co–Si": 2.45, "Ru–Si": 2.49}}, "ground_state": {"method": "r²SCAN", "program": "our DFT code", "energy_above_hull_meV_per_atom": 18}, "notes_on_the_results": {"notes": ["Among measured and predicted phases the hull is of DyRuSi (P4/nmm) and DyCoSi (P4/nmm), and lies 16 meV per atom below the end members in this structure, from which the mixing energy is taken.", "The mixing energy takes the end members on the cell's own k-points, and would be 2.5 meV per atom with them on their usual meshes. In our tests on small cells of metals, the k-points left errors of up to 4 meV per atom in the mixing energy.", "The structure is the supercell's average, in DyCoSi's symmetry, and the atoms lie up to 0.06 Å from its sites. A learned potential took the relaxation's first steps, and DFT finished it.", "The formation energy is relative to hcp Dy (taken without spin, though weak 5d moments would lower that metal by about 20 meV per atom in r²SCAN with 4f frozen), hcp Ru, ferromagnetic fcc Co (lower in r²SCAN than its usual form) and diamond Si.", "The DyCoSi on the hull lies 42 meV per atom below a measured form, which is in space group Pnma (COD 1521205).", "Holding 4f in the core leaves false steps in formation energy from one lanthanide to the next. Gd's and Lu's, with 4f in the valence, are 0.15 and 0.2 too weak on that scale. The steps are smaller in alloys. The energy above the hull mostly cancels these steps. r²SCAN puts the magnetic metals Cr, Fe and Co too low in energy beside many of their compounds, so one that has been made can seem unstable, most of all where that element is among its competing phases. In our tests, the formation energies of CoSb, Co₂P, Zr₂Co, HfCo₂, FeGe, FeSi and Cr₃Si lay about 0.1 to 0.2 eV per atom above measured ones, but those of Pt's alloys with Cr or Fe (CrPt₃, FePt, FePt₃ and Fe₃Pt) lay about as far below. A frozen 4f shell overstates the lanthanides' contraction."]}, "run_times": {"this_property": ["The learned potential PET-OMat, first guess at the structure, which DFT may not use, 2 runs (12 atoms): 8 to 9 s each on 4 vCPUs.", "Our DFT code, r²SCAN single point, 3 runs (12 atoms): from 14 s (224 k-points, light settings) to 17 s (54 k-points, spin-polarised) on 4 vCPUs (AMD EPYC), summing to 47 s.", "Our DFT code, r²SCAN single point, 26 runs (spin-polarised): from 10 s (12 atoms, 224 k-points, light settings) to 47 s (24 atoms, 112 k-points, light settings) on 16 vCPUs, summing to 9.7 min.", "Our DFT code, r²SCAN relaxation, 4 runs (12 atoms, 192 k-points, spin-polarised): from 20 s to 31 s (both of those: 6 steps) on 16 vCPUs (AMD EPYC), summing to 1.8 min.", "Our DFT code, r²SCAN single point, 2 runs (12 atoms, 224 k-points, spin-polarised, light settings): 74 s to 3.0 min each on 16 vCPUs (AMD EPYC).", "Our DFT code, r²SCAN single point with band energies (12 atoms, 450 k-points, bands at 323 k-points, spin-polarised): 27 s on 16 vCPUs (AMD EPYC).", "Our DFT code, r²SCAN single point, 8 runs (12 atoms): from 21 s (192 k-points, light settings) to 66 s (192 k-points, spin-polarised, light settings) on 4 vCPUs (Intel Xeon), summing to 5.2 min.", "Our DFT code, r²SCAN single point, 6 runs: from 7 s (12 atoms, 192 k-points, spin-polarised, light settings) to 13 min (60 atoms, 120 k-points, spin-polarised) on 16 vCPUs, summing to 17 min.", "Our DFT code, r²SCAN relaxation, 3 runs: from 8 s (12 atoms, 180 k-points, 6 steps) to 15 min (60 atoms, 48 k-points, spin-polarised, 5 steps) on 16 vCPUs, summing to 20 min.", "Our DFT code, r²SCAN single point with band energies (12 atoms, 192 k-points, bands at 206 k-points): 7 s on 16 vCPUs (AMD EPYC).", "The learned potential PET-OMat, relaxations of the shaken end members, with the choice of their supercell (60 atoms): 21 s on 4 vCPUs (AMD EPYC).", "icet and the learned potential PET-OMat, search for a special quasirandom structure, and its relaxation to start DFT from (60 atoms): 28 s on 4 vCPUs (AMD EPYC).", "Together these used 15 vCPU-hours.", "Its runs, timed or not, include those on its pure end members."]}}